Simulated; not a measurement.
{"material": "amorphous Ge₂₄Se₆₀S₁₆", "family": "selector and phase-change alloys", "design": {"base": "Se", "second": "Ge", "second_percent": 24, "third": "S", "third_percent": 16, "fourth": null, "fourth_percent": 0}, "nominal_atomic_percent": {"Ge": 24.0, "S": 16.0, "Se": 60.0}, "method": "One cell of this glass, which learned potentials quenched from the melt and DFT then relaxed. One cell's values scatter about the glass's. The melts were cooled under a load, which was chosen to bring six trial glasses near their measured densities. So fast a quench leaves more disorder than a real glass has, and the composition may really crystallise or unmix. VASP then calculated the cells in r²SCAN+rVV10 at one k-point, without spin. A cell counts as relaxed if no force is over 0.15 eV/Å. A learned potential proposes how the ions follow a strain or a field, and directions in which it slides are pinned. That can leave one cell's modulus a fifth too high. The moduli are Voigt's averages, an upper bound. Neighbours are counted within 0.4 Å of the sum of their covalent radii but not across four-membered rings, and their means are over the atoms. The mean bond length averages each kind of bond's median. The formation energy is from the elements' crystals and molecules, whose runs had their own cutoff and k-meshes, with no correction. The electrons' responses are plain r²SCAN's. The spectrum is of independent electrons on a finer mesh, with the empty bands raised by HSE06's shift. Tauc's line is fitted where α is 100,000 to 400,000 per cm. The index is at 1550 nm, from that spectrum alone. The index leaves out the defects' absorption, below the Tauc gap or under 0.25 eV in r²SCAN. A nearly gapless cell's index can be a fifth from the others'.", "check_against_measurements": {"summary": "Against measurements on chalcogenide films and glasses, this method's mean error, and its root-mean-square error in a change, were: density 3% low and 4% (32 cases, and 1 with no value); Young's modulus 14% low and 20% (32 cases); index 7% high and 11% (18 cases); dielectric constant κ 4% high and 24% (8 cases, and 2 with no value); Tauc gap 22% low and 29% (27 cases). Over amorphous materials of all sorts, they were 1% high and 2% for 50 bond lengths, and 1% high and 13% for 53 coordination numbers. Between like materials the Tauc gap did no better than predicting no change. There were too few cases to judge dielectric constant κ. No formation energy or thermal conductivity was compared.", "properties": {"density": {"bar": "met", "least_change_taken_as_resolved": "10%"}, "Young's modulus": {"bar": "missed, with an error in a change of 20%, against a bar of 13% and 44% for predicting no change", "least_change_taken_as_resolved": "22%"}, "refractive index": {"bar": "missed, with an error in a change of 11%, against a bar of 3.5% and 22% for predicting no change", "least_change_taken_as_resolved": "13%"}, "mean bond length": {"bar": "missed, with an error in a change of 2.7% among films, against a bar of 2% and 22% for predicting no change", "least_change_taken_as_resolved": "4%"}, "mean coordination number": {"bar": "missed, with an error in a change of 13% (15% among films), against a bar of 10% and 69% for predicting no change", "least_change_taken_as_resolved": "17%"}}, "failed": {"Tauc gap, between like materials": "an error in a change of 29%, against a bar of 9% and 24% for predicting no change"}}, "atoms_in_the_cell": {"Ge": 24, "S": 16, "Se": 60}, "density_g_per_cm3": 3.917, "youngs_modulus_gpa": 16.655, "mean_coordination": 2.48, "mean_bond_length_angstrom": 2.338, "formation_energy_ev_per_atom": -0.157, "static_dielectric_constant": 7.441, "refractive_index": 2.385, "tauc_gap_ev": 1.853, "bulk_modulus_gpa": 13.715, "shear_modulus_gpa": 6.418, "electronic_dielectric_constant": 5.778, "hse06_gap_between_levels_at_gamma_ev": 2.034, "failures": [], "structure_from_the_learned_potential": {"cubic_cell_side_angstrom": 14.33, "positions_angstrom": {"Ge": [[6.619, 14.11, 2.522], [7.83, 7.784, 0.601], [13.719, 9.277, 1.041], [10.972, 7.807, 2.334], [9.128, 13.832, 11.309], [2.617, 8.362, 13.978], [1.686, 7.509, 8.385], [5.539, 10.189, 13.008], [3.045, 5.62, 5.833], [13.906, 1.742, 5.148], [13.126, 12.02, 8.637], [3.683, 0.898, 1.075], [4.43, 13.388, 12.486], [5.066, 5.885, 0.907], [9.172, 6.744, 9.506], [11.542, 1.794, 2.55], [8.778, 0.753, 4.75], [0.288, 1.009, 8.563], [9.739, 14.102, 14.307], [6.21, 0.952, 9.918], [6.663, 4.392, 9.175], [3.644, 12.84, 3.766], [10.165, 13.949, 7.803], [3.58, 2.768, 8.277]], "S": [[4.505, 4.234, 9.668], [14.309, 11.327, 0.381], [6.565, 0.909, 4.453], [12.053, 13.037, 6.981], [12.613, 9.171, 2.99], [13.187, 3.377, 6.489], [5.524, 12.191, 2.778], [4.689, 5.88, 4.352], [3.669, 6.844, 7.562], [2.799, 3.421, 6.279], [5.896, 1.099, 0.882], [11.995, 10.686, 10.028], [10.747, 0.126, 9.896], [6.1, 7.546, 1.965], [2.339, 11.234, 2.927], [4.004, 9.995, 0.276]], "Se": [[1.205, 7.801, 1.47], [10.389, 6.352, 4.085], [5.321, 11.307, 6.523], [8.751, 5.629, 0.158], [4.77, 1.285, 11.77], [12.282, 0.278, 4.216], [3.448, 12.029, 10.777], [7.933, 2.578, 10.003], [2.956, 2.922, 0.056], [4.732, 9.366, 5.253], [6.314, 8.08, 6.312], [7.948, 9.081, 4.842], [8.581, 1.239, 12.849], [7.254, 13.137, 10.01], [0.109, 13.454, 9.991], [3.474, 12.633, 6.148], [11.694, 6.565, 0.432], [8.704, 13.07, 1.871], [1.329, 9.356, 12.256], [13.273, 3.78, 11.221], [14.249, 6.635, 7.052], [1.848, 6.347, 10.424], [3.723, 4.799, 2.586], [13.585, 12.662, 1.99], [0.521, 2.811, 3.257], [1.039, 6.592, 4.993], [9.997, 8.261, 5.442], [3.086, 0.784, 3.365], [11.856, 0.802, 0.416], [3.83, 6.46, 13.269], [1.832, 2.274, 9.811], [0.158, 7.427, 11.634], [14.159, 4.231, 13.388], [5.094, 1.0, 7.822], [9.291, 2.305, 2.974], [0.038, 10.581, 7.171], [12.784, 3.82, 2.753], [6.34, 12.372, 13.433], [0.44, 11.715, 3.869], [9.579, 5.126, 7.782], [11.028, 4.294, 11.552], [1.736, 9.893, 8.631], [9.57, 1.679, 6.755], [12.231, 8.563, 13.647], [9.275, 9.315, 1.668], [0.721, 2.153, 13.928], [11.07, 6.587, 10.909], [7.389, 8.733, 12.807], [1.017, 0.35, 6.404], [4.858, 10.135, 10.734], [7.399, 4.85, 6.951], [6.675, 4.454, 14.219], [2.711, 13.5, 14.145], [8.402, 12.533, 7.084], [9.211, 12.704, 4.851], [9.03, 9.052, 8.917], [11.302, 9.322, 8.401], [12.573, 2.258, 8.285], [7.094, 6.277, 10.52], [10.142, 12.298, 12.796]]}}, "structure_relaxed_by_dft": {"cubic_cell_side_angstrom": 14.366, "positions_angstrom": {"Ge": [[6.616, 14.133, 2.528], [7.855, 7.762, 0.591], [13.729, 9.249, 1.084], [11.013, 7.728, 2.413], [9.113, 13.873, 11.347], [2.57, 8.404, 14.007], [1.636, 7.58, 8.285], [5.536, 10.184, 13.03], [3.022, 5.623, 5.766], [13.915, 1.716, 5.166], [13.148, 12.057, 8.67], [3.688, 0.903, 1.021], [4.466, 13.413, 12.505], [5.044, 5.912, 0.845], [9.256, 6.735, 9.624], [11.546, 1.69, 2.58], [8.759, 0.712, 4.78], [0.304, 1.013, 8.57], [9.725, 14.12, 14.366], [6.232, 0.978, 9.914], [6.706, 4.423, 9.175], [3.634, 12.873, 3.763], [10.14, 13.992, 7.834], [3.597, 2.799, 8.249]], "S": [[4.526, 4.29, 9.621], [14.313, 11.311, 0.403], [6.547, 0.919, 4.455], [11.976, 12.964, 7.01], [12.65, 9.14, 3.043], [13.223, 3.361, 6.519], [5.537, 12.212, 2.815], [4.669, 5.949, 4.307], [3.61, 6.84, 7.518], [2.819, 3.408, 6.23], [5.913, 1.082, 0.869], [12.133, 10.669, 10.112], [10.728, 0.141, 9.935], [6.078, 7.562, 1.915], [2.352, 11.241, 2.925], [3.976, 10.044, 0.249]], "Se": [[1.211, 7.802, 1.487], [10.501, 6.328, 4.238], [5.375, 11.402, 6.471], [8.72, 5.573, 0.177], [4.801, 1.285, 11.778], [12.295, 0.213, 4.268], [3.466, 12.045, 10.808], [7.962, 2.6, 10.026], [3.123, 3.021, 0.056], [4.799, 9.39, 5.301], [6.32, 8.09, 6.433], [8.01, 9.025, 4.958], [8.581, 1.237, 12.906], [7.238, 13.17, 10.037], [0.09, 13.509, 10.022], [3.457, 12.627, 6.146], [11.77, 6.471, 0.534], [8.682, 13.064, 1.876], [1.299, 9.417, 12.274], [13.362, 3.772, 11.166], [14.232, 6.702, 6.96], [1.75, 6.419, 10.328], [3.823, 4.724, 2.546], [13.63, 12.667, 2.013], [0.479, 2.771, 3.242], [0.995, 6.556, 4.915], [10.094, 8.29, 5.543], [3.059, 0.778, 3.309], [11.871, 0.699, 0.436], [3.791, 6.524, 13.252], [1.843, 2.321, 9.789], [0.082, 7.558, 11.515], [0.166, 4.634, 13.093], [5.129, 1.038, 7.806], [9.288, 2.219, 2.972], [0.062, 10.699, 7.149], [12.74, 3.742, 2.807], [6.344, 12.37, 13.479], [0.458, 11.717, 3.88], [9.705, 5.118, 7.907], [11.148, 4.261, 11.729], [1.765, 9.963, 8.569], [9.619, 1.687, 6.738], [12.249, 8.47, 13.749], [9.315, 9.242, 1.713], [0.725, 2.866, 0.111], [11.043, 6.564, 11.176], [7.436, 8.777, 12.848], [0.981, 0.297, 6.416], [4.874, 10.159, 10.744], [7.554, 4.92, 6.989], [6.616, 4.574, 14.01], [2.697, 13.567, 14.102], [8.319, 12.632, 7.149], [9.157, 12.697, 4.916], [9.156, 9.039, 9.021], [11.443, 9.283, 8.499], [12.608, 2.225, 8.292], [7.121, 6.31, 10.539], [10.154, 12.341, 12.824]]}}, "run_times": ["melt and quench on a learned NEP in LAMMPS, and an anneal on PET-MAD-S 1.6, 6 runs (100 atoms): 1,118 to 1,384 s each on 4 vCPUs (AMD EPYC).", "r²SCAN+rVV10 relaxation in VASP, 6 runs (100 atoms): 465 to 2,096 s each on 16 vCPUs (AMD EPYC).", "r²SCAN response to a field in VASP, 4 runs (100 atoms): 1,029 to 2,728 s each on 16 vCPUs (AMD EPYC, Intel Xeon).", "r²SCAN+rVV10 force constants in VASP, 3 runs (100 atoms): 573 to 852 s each on 16 vCPUs (AMD EPYC).", "r²SCAN+rVV10 elastic constants in VASP, 6 runs (100 atoms): 1,197 to 1,751 s each on 16 vCPUs (AMD EPYC).", "HSE06 levels in VASP, 4 runs (100 atoms): 177 to 273 s each on 16 vCPUs (AMD EPYC).", "r²SCAN optical spectrum in VASP, 4 runs (100 atoms): 732 to 993 s each on 16 vCPUs (AMD EPYC)."]}